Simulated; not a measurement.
{"formula": "Ba3CdRu2O9", "space_group": "P6_3/mmc", "property": "electric field gradients and quadrupole couplings", "method": {"name": "r²SCAN", "program": "dft", "known_error": "In our tests on 74 crystals, none a known magnet or with a U, 83 quadrupole couplings lay typically 10% from the measured ones, but small ones can be far off, and in four salts with nearly degenerate d orbitals Fe's Mössbauer splittings were mostly 1.6 to 3 times too large."}, "notes": ["The gradients are for atoms at rest. Vzz is the tensor's principal value of largest size. A coupling is the size of eQVzz/h, for the isotope's tabulated quadrupole moment Q (Stone, IAEA, INDC(NDS)-0833, 2021). A site's number counts its element's sites in the structure's order.", "The gradients are those of the magnetic state, whose order, uneven filling of the orbitals or slight distortion can give a site a gradient or an asymmetry that the structure's symmetry forbids. Where it makes a site's atoms differ, the largest is given. An NQR line leaves out the hyperfine field of that order, which would split it.", "The remaining notes are on the crystal's structure and ground state.", "r²SCAN can choose the wrong magnetic order, or give one to a crystal that really has none."], "caution": "The crystal's structure or ground state is in some doubt; see the notes after the results.", "structure": {"cell": {"a": 5.887, "c": 14.551}, "sites": [["Ba", "2b", 0, 0, 0.25], ["Ba", "4f", "1/3", "2/3", 0.0928], ["Cd", "2a", 0, 0, 0], ["Ru", "4f", "1/3", "2/3", 0.6582], ["O", "6h", 0.5159, 0.0318, 0.25], ["O", "12k", 0.1766, 0.3532, 0.5894]], "relaxed_in": "r²SCAN", "starting_structure": "a guess, made by putting other elements into another crystal's structure, and relaxing or resizing it with learned potentials"}, "values": {"sites": {"Ba1": {"Vzz_1e21_V_per_m2": 2.05, "asymmetry": 0.0, "isotope": "137Ba", "quadrupole_coupling_size_MHz": 11.7, "highest_NQR_line_MHz": 5.85}, "Ba2": {"Vzz_1e21_V_per_m2": 3.43, "asymmetry": 0.0, "isotope": "137Ba", "quadrupole_coupling_size_MHz": 19.6, "highest_NQR_line_MHz": 9.79}, "Cd": {"Vzz_1e21_V_per_m2": 0.036, "asymmetry": 0.0}, "Ru": {"Vzz_1e21_V_per_m2": -0.081, "asymmetry": 0.0, "isotope": "101Ru", "quadrupole_coupling_size_MHz": 0.901, "highest_NQR_line_MHz": 0.27}, "O1": {"Vzz_1e21_V_per_m2": -6.12, "asymmetry": 0.01, "Vzz_axis": "at right angles to c", "isotope": "17O", "quadrupole_coupling_size_MHz": 3.79, "highest_NQR_line_MHz": 1.14}, "O2": {"Vzz_1e21_V_per_m2": 7.7, "asymmetry": 0.07, "Vzz_axis": "towards a neighbouring Ru", "isotope": "17O", "quadrupole_coupling_size_MHz": 4.77, "highest_NQR_line_MHz": 1.43}}}, "ground_state": {"method": "r²SCAN", "program": "dft", "energy_above_hull_meV_per_atom": 0, "magnetic_order": "antiferromagnetic"}, "notes_on_the_results": {"notes": ["By Löwdin's projections, O1's p orbital along the axis of Vzz holds 1.74 electrons, and the two across it 1.60 each on average; O2's p orbital along the axis of Vzz holds 1.54 electrons, and the two across it 1.71 each on average. These counts move charge from anions to cations, so they compare only between sites with like neighbours, and to about 0.03 electron. In our tests an imbalance of under 0.2 electron followed the gradient poorly.", "The remaining notes are on the crystal's structure and ground state.", "Without a U, the gap in r²SCAN of a compound with moments on an open d shell can be several times too narrow.", "The ground state leaves out spin–orbit coupling, which is strong on Ru, and can change or remove the moments, and with them the order and any gap."]}, "run_times": {"this_property": ["r²SCAN single point with electric field gradients (30 atoms, 147 k-points, spin-polarised): 61 s on 16 vCPUs (Intel Xeon).", "r²SCAN single point (30 atoms, 147 k-points, spin-polarised): 83 s on 16 vCPUs (Intel Xeon).", "Together these used 38 vCPU-minutes."]}}